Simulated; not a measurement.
{"formula": "AuIn2", "space_group": "Fm-3m", "property": "surface energy and work function", "of": {"face": "(1 1 0)", "termination": "AuIn2, with AuIn2 at 2.32 Å beneath it as cut"}, "method": {"name": "r²SCAN on a slab", "program": "dft", "known_error": "In our r²SCAN tests, work functions were 0.2 eV too low on average and up to 0.7 (37 faces of 16 crystals), and five elements' mean surface energies within 21% of measurement; compounds' are untested."}, "notes": ["The surface stress is rough: in our test on one face of a metal, it went from 0.8 to 1.9 N/m with the mesh and the thickness.", "The cut breaks 13.1 Au–In (2.85 Å) and 13.1 In–In (3.29 Å) bonds per nm², for the two new faces together.", "The slab is bare and stoichiometric. A learned potential (PET-OMat) chose its cut and starting positions, from which r²SCAN relaxed it. A reconstruction may have been missed, and no other thickness was tried.", "The values leave out spin–orbit coupling."], "structure": {"cell": {"a": 6.571}, "sites": [["Au", "4a", 0, 0, 0], ["In", "8c", 0.25, 0.25, 0.25]], "relaxed_in": "r²SCAN", "starting_structure": "a measured one from the Crystallography Open Database", "slab": {"atoms": 21, "thickness_A": 16.3, "surface_cell": {"a": 4.65, "b": 6.57, "gamma": 90.0}}}, "values": {"surface_energy_J_per_m2": 0.69, "work_function_eV": 4.34, "tensile_surface_stress_averaged_over_directions_N_per_m": 1.3, "outer_atoms_move_out_from_slab_middle_A": {"Au": -0.08, "In": 0.13}}, "ground_state": {"method": "r²SCAN", "program": "dft", "energy_above_hull_meV_per_atom": 0, "magnetic_order": "none"}, "notes_on_the_results": {"notes": ["Another cut of this face gives 0.71 J/m²."]}, "run_times": {"this_property": ["The learned potential PET-OMat, first guess at the structure, which DFT may not use (3 atoms): 8 s on 4 vCPUs (AMD EPYC).", "The learned potential PET-OMat, screening and relaxations of candidate slabs, 3 runs (at most 112 atoms): from 28 s (1 face) to 87 s (8 faces) on 16 vCPUs (Intel Xeon), summing to 2.4 min.", "r²SCAN relaxation in a fixed cell, 4 runs (cell with vacuum): from 26 s (12 atoms, 64 k-points, 4 steps) to 6.6 min (42 atoms, 24 k-points, 3 steps) on 16 vCPUs (AMD EPYC), summing to 14 min.", "r²SCAN single point, 4 runs: from 34 s (3 atoms, 2,592 k-points) to 66 s (3 atoms, 3,024 k-points) on 4 vCPUs, summing to 3.1 min.", "r²SCAN single point, 4 runs: from 55 s (21 atoms, 108 k-points, cell with vacuum) to 3.3 min (42 atoms, 60 k-points, cell with vacuum) on 16 vCPUs, summing to 7.0 min.", "Together these used 6.6 vCPU-hours.", "These runs were for 4 cuts of its faces together."]}}